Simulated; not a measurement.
{"formula": "Zr3TaC4", "space_group": "Cmmm", "property": "orbital make-up of the electronic states", "method": {"name": "r²SCAN, with Löwdin's projections of the states", "program": "our DFT code", "known_error": "In our tests on 61 crystals, our DFT code and VASP agreed within 0.05 eV on a centre and 1 point on a share nine times in ten, but another choice of orbitals often changes a share by 10 to 60% of itself, and typically moves a centre by 0.1 eV, or by 0.3 for an early metal's d and 0.7 for a metal's p."}, "notes": ["Our DFT code projects the states on free atoms' orbitals, made orthogonal by Löwdin's method, and our own script averages over energy, so counts and shares are approximate.", "A shell's centre is the mean energy of the middle 80% of its filled states, over all its element's atoms, and its marks are the means around their 10% and 90% points. Its count includes its share of the bonds, so a formally empty shell has one too.", "Energies are from the Fermi level, and states are counted down to −17 eV. A shell may have gaps between its marks, so its centre is a mean and needn't be a level. Weight in a distant band can pull a mark far out, and the centre too.", "Densities of states are of both spins, and are converged to about 5%, except beside narrow peaks and in dips. Those at the Fermi level are averaged over about 0.1 eV, so beside a steep edge they take in its tail.", "The rest of the states lies in shells that aren't named, such as most elements' outer s, or in no orbital, as between the atoms. Most metals' empty p shells aren't projected on, so their neighbours' counts and shares take in part of that weight.", "These states are calculated without spin–orbit coupling, which would split Ta 5d."], "structure": {"cell": {"a": 6.575, "b": 9.274, "c": 3.28}, "sites": [["Zr", "2a", 0, 0, 0], ["Zr", "4f", 0.25, 0.25, 0.5], ["Ta", "2b", 0.5, 0, 0], ["C", "4h", 0.2601, 0, 0.5], ["C", "4i", 0, 0.2557, 0]], "relaxed_in": "r²SCAN", "starting_structure": "a calculated one from the Alexandria database"}, "values": {"filled_shells": {"Zr 4d": {"electrons_per_atom": 2.8, "centre_eV": null, "lower_mark_eV": null, "upper_mark_eV": -1.8}, "Ta 5d": {"electrons_per_atom": 3.5, "centre_eV": null, "lower_mark_eV": null, "upper_mark_eV": -2.0}, "C 2p": {"electrons_per_atom": 3.3, "centre_eV": -3.42, "lower_mark_eV": -5.2, "upper_mark_eV": -1.6}}, "states_at_the_fermi_level_per_eV_per_atom": 0.19, "mean_states_per_eV_per_atom_in_ranges_from_the_fermi_level": {"−1.5 to 0 eV": 0.16, "−0.3 to 0 eV": 0.18, "0 to 0.3 eV": 0.23, "0 to 1.5 eV": 0.28}, "shares_at_the_fermi_level_percent": {"C 2p": 39, "Zr 4d": 39, "Ta 5d": 17, "the rest": 4}, "states_at_the_fermi_level_per_eV_per_atom_of_its_element": {"Zr 4d": 0.2, "Ta 5d": 0.27, "C 2p": 0.15}}, "ground_state": {"method": "r²SCAN", "program": "our DFT code", "energy_above_hull_meV_per_atom": 1, "magnetic_order": "none"}, "notes_on_the_results": {"notes": ["Part of Zr 4d lies far down, among the s bands, which pull its lower mark down to −10.0 eV, and can pull its centre too, which comes out at −3.96 eV, so neither is given as a value.", "Part of Ta 5d lies far down, among the s bands, which pull its lower mark down to −10.0 eV, and can pull its centre too, which comes out at −4.30 eV, so neither is given as a value.", "Within 1.5 eV of the Fermi level the density of states, per eV and atom and averaged over about 0.1 eV, is highest (0.36) at the upper end of that range. Within 1.5 eV of the Fermi level it is lowest (0.12) at −0.90 eV."]}, "run_times": {"this_property": ["Our DFT code, r²SCAN single point with density of states (8 atoms, 539 k-points, 2,880-point k-mesh for the density of states): 13 s on 16 vCPUs (AMD EPYC)."]}}